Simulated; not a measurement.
{"formula": "CsGdZnSe3", "space_group": "Cmcm", "property": "effective masses", "method": {"name": "r²SCAN+rVV10 without spin–orbit coupling or phonons, as the bare bands' conductivity masses, averaged over each edge's carriers at 300 K", "program": "The DFT code and BoltzTraP2 26.3.1", "known_error": "We have no test on magnets or on bands as narrow as its electrons', whose masses depend strongly on the functional, and whose real carriers often hop as small polarons."}, "notes": ["A carrier's mass is the harmonic mean over directions.", "The distance to the next band is the least at one k-point, among the states within 0.1 eV of the edge.", "Spin–orbit coupling on its heavy atoms can change the masses markedly.", "The moments are held in their order, which a real crystal may have lost at 300 K. Another order, even of nearly the same energy, can halve or double a heavy mass.", "The remaining notes are on the crystal's structure and ground state.", "The gap in r²SCAN+rVV10 is typically 20 to 30% too narrow, by our tests.", "r²SCAN+rVV10 can choose the wrong magnetic order, or give one to a crystal that really has none."], "structure": {"cell": {"a": 4.159, "b": 15.771, "c": 10.997}, "sites": [["Cs", "4c", 0, 0.2592, 0.25], ["Gd", "4a", 0, 0, 0], ["Zn", "4c", 0, 0.5407, 0.25], ["Se", "4c", 0, 0.9459, 0.25], ["Se", "8f", 0, 0.38, 0.5608]], "relaxed_in": "r²SCAN+rVV10", "starting_structure": "a measured one from the Crystallography Open Database"}, "values": {"electron_mass_mₑ": 4.3, "electron_masses_by_direction_mₑ": {"along a": 2.5, "along c": 5.2, "along b": 11}, "electron_density_of_states_mass_mₑ": 4.6, "effective_density_of_conduction_states_at_300_K_per_cm3": 2.5e+20, "distance_to_the_next_conduction_band_of_its_spin_eV": 0.0, "hole_mass_mₑ": 0.76, "hole_masses_by_direction_mₑ": {"along a": 0.3, "along c": 3.0, "along b": 4.3}, "hole_density_of_states_mass_mₑ": 1.3, "effective_density_of_valence_states_at_300_K_per_cm3": 3.9e+19, "distance_to_the_next_valence_band_of_its_spin_eV": 0.0}, "ground_state": {"method": "r²SCAN+rVV10", "program": "dft", "energy_above_hull_meV_per_atom": 0, "magnetic_order": "antiferromagnetic"}, "notes_on_the_results": {"notes": ["The magnetic cell is twice as large as the crystal's primitive cell. That folds the bands, so the next band can be the same one, brought from another wavevector."]}, "run_times": {"this_property": ["r²SCAN+rVV10 single point with band energies, 9 runs (24 atoms, 72 k-points, spin-polarised): from 33 s (bands at 1 k-point) to 4.4 min (bands at 256 k-points) on 16 vCPUs, summing to 23 min.", "BoltzTraP2, band interpolation and Boltzmann transport (24 atoms, 42 bands, 690 irreducible k-points): 26 s on 4 vCPUs (AMD EPYC).", "Together these used 6.3 vCPU-hours."]}}